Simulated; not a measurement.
{"formula": "TmYCr2O8", "space_group": "F222", "property": "refractive index and optical absorption", "method": {"name": "r²SCAN+U by independent particles, moved to HSE06's gap, without excitons, local fields, phonons or spin–orbit coupling", "program": "our DFT code", "known_error": "We have no test on magnets or with 4f electrons held in the core, and in our tests on 54 other crystals with direct gaps over 1.2 eV, it missed the refractive index measured below the gap by 3% on average."}, "notes": ["HSE06 can hold up moments and open a false gap in a compound that is really a metal, as many with one d electron or a mixed valence are.", "The onsets share the error of HSE06's gap. In our tests on 44 magnetic insulators of 3d metals, HSE06 missed the measured gap, mostly an edge of absorption, by 0.7 eV on average, and was usually too wide.", "Coordinates of k are in the reciprocal axes of the conventional cell.", "The remaining notes are on the crystal's structure and ground state.", "Tm is calculated as trivalent, with its 4f electrons held in the core, so their moment and levels are left out. Its PAW file is pslibrary's, regenerated with an added f projector that was set by agreement with VASP.", "Tm's empty 4f level may really lie below the conduction band, and narrow the gap.", "r²SCAN+U can choose the wrong magnetic order, or give one to a crystal that really has none.", "With a U, an order of the d orbitals can distort a crystal far more than it really does."], "caution": "Some of these results are doubtful; see the notes after them.", "structure": {"cell": {"a": 6.208, "b": 9.967, "c": 10.011}, "sites": [["Tm", "4a", 0, 0, 0], ["Y", "4c", 0.25, 0.25, 0.25], ["Cr", "4b", 0, 0, 0.5], ["Cr", "4d", 0.25, 0.25, 0.75], ["O", "16k", 0.0769, 0.1593, 0.8448], ["O", "16k", 0.1768, 0.0939, 0.4117]], "relaxed_in": "r²SCAN+U (U = 1 eV on Cr)", "starting_structure": "a calculated one from the Alexandria database"}, "values": {"refractive_index_at_long_wavelengths": 2.16, "electronic_permittivity": 4.69, "refractive_index_at_589_nm": 2.54, "refractive_index_at_589_nm_by_polarisation": {"along a": 2.62, "along b": 2.49, "along c": 2.5}, "birefringence_at_long_wavelengths": 0.173, "birefringence_at_589_nm": 0.123, "abbe_number": null, "onset_of_direct_absorption_at_1_per_μm_eV": 2.32, "onset_above_band_gap_eV": 0.38, "onset_of_direct_absorption_at_10_per_μm_eV": 2.34, "direct_absorption_at_589_nm_per_μm": 0, "efficiency_of_an_ideal_solar_cell_0.5_μm_thick_by_direct_absorption_percent": 9.2}, "ground_state": {"method": "r²SCAN+U", "program": "our DFT code", "energy_above_hull_meV_per_atom": 3, "magnetic_order_without_4f_moments": "ferromagnetic"}, "notes_on_the_results": {"notes": ["Every transition is moved up by 1.70 eV, which makes the least direct gap 2.32 eV, as in HSE06. The band gap in HSE06 is 1.94 eV, and without phonons nothing is absorbed between the two.", "The transition across r²SCAN+U's least direct gap, at a point near k = (0.22, 0.74, 0), is weak: its Kane energy 2|p|²/m is 0.03 eV, as a mean over polarisations (0.01 along a, 0.06 along b and 0.00 along c). No transition at that point up to 3.0 eV higher has a mean Kane energy of 1 eV. But absorption is strong just above that gap, so the transition across the least direct gap doesn't describe the edge.", "Up to 9 eV, the mean ε₂, smoothed by 0.1 eV, has 5 peaks, of which the lowest in energy and the most prominent are 6.5 at 2.5 eV, 2.8 at 4.7 eV, 3.2 at 5.7 eV and 5.8 at 7.7 eV.", "The mean index doesn't rise from 656 nm to 486, where it is 2.38 and 1.28, so it has no Abbe number.", "Sunlight (AM1.5G) offers 15.9 mA/cm² above the band gap of 1.94 eV, of which a film 500 nm thick on a mirror, with no reflection at its front, absorbs 6.2 by direct transitions. With only the radiative loss of a perfect absorber with that gap, a film's efficiency would be 9.2%. With so indirect a gap a real film also absorbs with a phonon's help, as silicon does, and could be far more efficient. That is as uncertain as the absorption near the edge.", "The shift exceeds the gap that it corrects, so the strength of the absorption near the edge is uncertain. Where that absorption is strong, the index is uncertain too, even at long wavelengths. In a magnet one shift for all transitions is crude, and those within an ion's own shell, which colour many such crystals, are missing. The 4f electrons of Tm are held in the core, so every transition from or to them is missing, and the real crystal can absorb light below these onsets.", "The remaining notes are on the crystal's structure and ground state.", "The crystal's structure is within 0.1 Å of space group I-4m2.", "The crystal's relaxation began in space group I-4m2 with 12 atoms in the primitive cell, and didn't keep that symmetry.", "In our tests on oxides of tetravalent or pentavalent Cr, so narrow a gap in r²SCAN with a U was typically a quarter of HSE06's. So it may be several times too narrow, though the only one that we could set against measurement was too wide."]}, "run_times": {"this_property": ["Our DFT code, HSE06 single point with band energies (12 atoms, 45 k-points, bands at 10 k-points, spin-polarised): 3.4 min on 16 vCPUs (Intel Xeon).", "Our DFT code, r²SCAN+U single point with independent-particle optics (12 atoms, 256 k-points, 105 bands, k·p interpolation between the k-points, spin-polarised): 3.7 min on 4 vCPUs (Intel Xeon).", "Our DFT code, r²SCAN+U single point with independent-particle optics (12 atoms, 256 k-points, 1 k-point for the optics, 36 empty bands, spin-polarised): 2.6 min on 4 vCPUs (Intel Xeon).", "Together these used 80 vCPU-minutes."]}}